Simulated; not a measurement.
{"formula": "Sr4PaNp3N8", "space_group": "R-3m", "property": "band gap", "method": {"name": "HSE06, without phonons or spin–orbit coupling", "program": "dft", "known_error": "In our tests HSE06 left no gap in two magnets that are measured to have one of about 1 eV or more."}, "notes": ["The calculation keeps the crystal's symmetry, so it could miss a gap that needs orbitals or charges to order, or atoms to pair.", "The remaining notes are on the crystal's structure and ground state.", "Few compounds of Pa have been made, so a missing competing phase is likelier than usual.", "A partly filled 5f shell has several states in r²SCAN, and a calculation can end in one that is up to 0.1 eV per atom above the lowest, with another gap and another ranking of the magnetic orders. In our tests, r²SCAN's volumes for metals with moments on uranium, plutonium or americium ran from 6% too small to 15% too large.", "The ground state's moments on neptunium are the spins alone, without the orbital moments that spin–orbit coupling brings. The real moments on neptunium, and their order, may be quite different, and in many such metals they vanish.", "DFT can miss strong correlation in the 5f bands of protactinium and neptunium, so the real states at the Fermi level may be quite different.", "r²SCAN can give a metal moments that are too large, or that the real one lacks, and can choose the wrong order."], "values": {"band_gap_eV": 0.0}, "structure": {"cell": {"a": 7.174, "c": 18.037}, "sites": [["Sr", "3a", 0, 0, 0], ["Sr", "9e", 0.5, 0, 0], ["Pa", "3b", 0, 0, 0.5], ["Np", "9d", 0.5, 0, 0.5], ["N", "6c", 0, 0, 0.2327], ["N", "18h", 0.1619, 0.8381, 0.5686]], "relaxed_in": "r²SCAN", "starting_structure": "a calculated one from the Alexandria database"}, "ground_state": {"method": "r²SCAN", "program": "dft", "energy_above_hull_meV_per_atom": 5, "band_gap_eV": 0.0, "band_gap_with_spin_orbit_eV": 0.0, "magnetic_order": "ferromagnetic"}, "notes_on_the_results": {"notes": ["Neither spin has a gap at the Fermi level in HSE06.", "The remaining notes are on the crystal's structure and ground state.", "Spin–orbit coupling takes the ground state's density of states at the Fermi level from 0.24 to 0.32 per eV per atom."]}, "run_times": {"this_property": ["HSE06 single point with band energies (16 atoms, 4×4×4 k-mesh, bands at 4 k-points, spin-polarised): 25 min on 16 vCPUs (Intel Xeon).", "HSE06 single point with band energies (16 atoms, 4×4×4 k-mesh, bands at 4 k-points, spin-polarised): 8.1 min on 32 vCPUs (Intel Xeon).", "PBEsol+U single point, 3 runs (16 atoms, 2×2×2 k-mesh, spin-polarised): 17 to 32 s each on 4 vCPUs (Intel Xeon), summing to 75 s.", "PBEsol+U search for the lowest filling of the orbitals (16 atoms, 2×2×2 k-mesh, spin-polarised, light settings): 90 s on 4 vCPUs (Intel Xeon).", "HSE06 single point with band energies, with its SCF unconverged, 4 runs (16 atoms, 4×4×4 k-mesh, bands at 4 k-points, spin-polarised): 73 s to 5.6 min each on 32 vCPUs, summing to 12 min.", "Together these used 18 vCPU-hours."]}}